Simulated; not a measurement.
{"formula": "Ca3GeO4Cl2", "space_group": "Pnma", "property": "electronic permittivity and Born charges", "method": {"name": "HSE06 perturbation theory, with the ions held, on the structure from r²SCAN", "program": "dft", "known_error": "In our tests of HSE06 on 19 crystals without moments, the electronic permittivity was typically 2% from the measured one, and at worst 35% too low."}, "notes": ["The indices and the reflectance, at normal incidence, hold well below the gap and above the vibrations, and the polarisability is by Clausius and Mossotti's relation. A single permittivity is a mean over directions, and the single index and the reflectance follow from the mean electronic permittivity. The principal indices are listed lowest first, and the birefringence is their spread.", "Tensors have x along a and y in the plane of a and b, and a Born tensor is that of the atom at its site's listed position, with a row for each direction of the field. An element's sites are numbered in the structure's order.", "The structure's stability wasn't tested in HSE06.", "The remaining notes are on the crystal's structure and ground state.", "The gap in r²SCAN is typically 20 to 30% too narrow, by our tests."], "values": {"electronic_permittivity": 2.93, "refractive_index": 1.71, "principal_refractive_indices": [1.706, 1.714, 1.717], "birefringence": 0.01, "reflectance_below_the_gap": 0.069, "electronic_polarisability_Å3_per_formula_unit": 16.1, "electronic_permittivity_tensor": [[2.94, 0, 0], [0, 2.91, 0], [0, 0, 2.95]], "born_charges_e": [{"site": "Ca1", "mean": 2.37, "tensor": [[2.67, 0, -0.05], [0, 2.22, 0], [-0.03, 0, 2.21]]}, {"site": "Ca2", "mean": 2.43, "tensor": [[2.29, 0.01, -0.09], [-0.02, 2.53, 0.16], [-0.01, -0.01, 2.48]]}, {"site": "Ge", "mean": 2.92, "tensor": [[2.9, 0, 0.13], [0, 2.93, 0], [0.15, 0, 2.93]]}, {"site": "O1", "mean": -1.95, "tensor": [[-1.65, 0, -0.19], [0, -1.67, 0], [-0.27, 0, -2.53]]}, {"site": "O2", "mean": -1.95, "tensor": [[-2.03, 0, 0.03], [0, -1.81, 0], [0.01, 0, -2.01]]}, {"site": "O3", "mean": -1.93, "tensor": [[-1.91, -0.23, -0.11], [-0.25, -2.27, -0.05], [-0.06, 0.05, -1.61]]}, {"site": "Cl", "mean": -1.2, "tensor": [[-1.33, 0.08, 0.01], [0.07, -1.1, -0.29], [0.01, -0.28, -1.16]]}]}, "structure": {"cell": {"a": 11.614, "b": 10.354, "c": 5.721}, "sites": [["Ca", "4c", 0.0395, 0.25, 0.1006], ["Ca", "8d", 0.165, 0.5807, 0.3831], ["Ge", "4c", 0.2781, 0.25, 0.3216], ["O", "4c", 0.3353, 0.25, 0.6046], ["O", "4c", 0.3973, 0.25, 0.1275], ["O", "8d", 0.1963, 0.1177, 0.222], ["Cl", "8d", 0.0713, 0.0676, 0.7474]], "relaxed_in": "r²SCAN", "starting_structure": "a measured one from the Crystallography Open Database"}, "ground_state": {"method": "r²SCAN", "program": "dft", "energy_above_hull_meV_per_atom": 4, "magnetic_order": "none"}, "run_times": {"this_property": ["HSE06 single point (40 atoms, 4 k-points): 42 s on 16 vCPUs (Intel Xeon).", "HSE06 DFPT permittivity and Born charges with their ground state (40 atoms, 4 k-points, further k-points of its own for the field's response): 5.8 min on 16 vCPUs (Intel Xeon).", "Together these used 1.7 vCPU-hours."]}}